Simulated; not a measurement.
{"formula": "Hf2FePd", "space_group": "P4/mmm", "property": "plasma frequency and Fermi velocity", "method": {"name": "r²SCAN", "program": "The DFT code and BoltzTraP2 26.3.1", "known_error": "In our tests on 28 metals, its plasma frequencies missed the measured ones by 13% in the median and were mostly too high, most of all in the magnets Fe and FeSn, at 1.7 and 2.6 times the measured."}, "notes": ["BoltzTraP2 interpolated the bands from 924 irreducible k-points. The sums over the Fermi surface are at 300 K, without spin–orbit coupling. The plasma frequency is Drude's, unscreened. All electrons are taken to have one mean free path λ, which isn't calculated. Correlations that make electrons heavier are left out.", "These are the figures of the magnetic order that is given, and can change much with that order.", "The remaining notes are on the crystal's structure and ground state.", "r²SCAN puts the magnetic metals Cr, Fe and Co too low in energy beside many of their compounds, so one that has been made can seem unstable, most of all where that element is among its competing phases.", "r²SCAN can give a metal moments that are too large, or that the real one lacks, and can choose the wrong order."], "values": {"plasma_frequency_eV": 4.21, "rms_fermi_velocity_1e5_m_per_s": 4.58, "resistivity_times_mean_free_path_1e-16_ohm_m2": 13.5, "lowest_plasma_frequency_eV": 2.74, "highest_plasma_frequency_eV": 4.78, "resistivity_times_mean_free_path_along_best_axis_1e-16_ohm_m2": 10.9, "resistivity_times_mean_free_path_along_worst_axis_1e-16_ohm_m2": 26.4}, "structure": {"cell": {"a": 3.209, "c": 6.596}, "sites": [["Hf", "2g", 0, 0, 0.2332], ["Fe", "1c", 0.5, 0.5, 0], ["Pd", "1d", 0.5, 0.5, 0.5]], "relaxed_in": "r²SCAN", "starting_structure": "a calculated one from the Alexandria database"}, "ground_state": {"method": "r²SCAN", "program": "dft", "energy_above_hull_meV_per_atom": 44, "magnetic_order": "antiferromagnetic"}, "notes_on_the_results": {"notes": ["The plasma frequency is 4.78 eV in the ab plane and 2.74 along c, with a root mean square of 4.21. On their own k-mesh, these sums have 0.55 states per eV and atom at the Fermi level.", "The resistivity times λ is 10.9 × 10⁻¹⁶ Ω m² in the ab plane and 26.4 along c, with a harmonic mean of 13.5."]}, "run_times": {"this_property": ["r²SCAN single point with band energies, 8 runs (8 atoms, 1,734 k-points, spin-polarised): from 38 s (bands at 72 k-points) to 51 s (bands at 320 k-points) on 16 vCPUs (AMD EPYC), summing to 5.9 min.", "BoltzTraP2, band interpolation and Boltzmann transport, 4 runs (8 atoms, 16 bands): from 8 s (72 irreducible k-points) to 13 s (924 irreducible k-points) on 4 vCPUs (AMD EPYC), summing to 42 s.", "Together these used 97 vCPU-minutes."]}}